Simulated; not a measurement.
{"formula": "MgMn4S8", "space_group": "F-43m", "property": "optical response and colour of a metal", "method": {"name": "r²SCAN", "program": "dft", "known_error": "In our tests on 21 metals, its reflectance near 633 nm missed the measured one by 4 percentage points in the median, but by 19 to 28 in copper, TiN and AuAl₂, and in an earlier test by 38 in VN."}, "notes": ["The spectrum is that of independent particles, without local fields or spin–orbit coupling. The free electrons' damping isn't calculated, but taken as 0.1 eV. The transitions between bands are smeared by 0.1 eV, and their lifetimes, which would smooth peaks and dips, are left out.", "A reflectance is a flat surface's at normal incidence, and the colour is that of its mirror reflection in daylight. They and ε are means over polarisations. The film is free-standing and has that mean ε, and the sunlight is AM1.5G. The sphere is far smaller than the wavelength, and a value for a range is a mean over photon energy. The dip is the lowest clear local minimum from 390 to 750 nm, and its place is only rough.", "These are the figures of the magnetic order that is given, and can change much with that order. The plasma energy and colour can be far off if the moments are false.", "The lowest plasmon is taken as the first energy at which ε₁ rises through zero with an ε₂ under 2, or under 5 if that zero is sharp. The strongest peak of energy loss can lie far higher. Over 8 eV ε₁ often grazes zero, so the plasmon can be many eV wide, and another zero could have counted. Its energy hasn't been tested against measurement.", "The remaining notes are on the crystal's structure and ground state.", "Without a U, r²SCAN can turn an insulating sulfide or selenide with moments into a metal, as r²SCAN did GaV₄S₈ in our tests, though most such metals had no gap in HSE06 either.", "r²SCAN can give a metal moments that are too large, or that the real one lacks, and can choose the wrong order."], "caution": "The crystal's structure or ground state is in some doubt; see the notes after the results.", "structure": {"cell": {"a": 10.025}, "sites": [["Mg", "4a", 0, 0, 0], ["Mn", "16e", 0.3807, 0.3807, 0.3807], ["S", "16e", 0.1378, 0.1378, 0.1378], ["S", "16e", 0.617, 0.617, 0.617]], "relaxed_in": "r²SCAN", "starting_structure": "a calculated one from the Materials Project"}, "values": {"unscreened_plasma_energy_of_free_electrons_eV": 2.17, "lowest_plasmon_eV": 20.01, "interband_onset_eV": null, "reflectance_percent": {"450 nm": 34, "550 nm": 31, "633 nm": 30, "650 nm": 31}, "permittivity_at_633_nm": {"ε1": 5.1, "ε2": 7.2}, "dip_in_reflectance": {"wavelength_nm": 610, "reflectance_percent": 30}, "interband_ε2": {"0.5 eV": 29, "0.75 eV": 13, "1 eV": 5.5, "1.25 eV": 3.6, "1.5 eV": 6.4, "2 eV": 7.0, "3 eV": 7.2, "5 eV": 5.0}, "colour_CIELAB": {"L*": 62, "a*": 1, "b*": -5, "C*": 5}, "sunlight_absorbed_by_an_opaque_piece_percent": 65, "daylight_through_a_10_nm_film_percent": 48, "absorption_of_a_small_sphere_in_water_um2_per_um3": {"400 to 700 nm": 17, "700 to 1350 nm": 9.2}, "mean_interband_ε2_from_800_to_2500_nm": 9.5}, "ground_state": {"method": "r²SCAN", "program": "dft", "energy_above_hull_meV_per_atom": 56, "magnetic_order": "ferromagnetic"}, "notes_on_the_results": {"notes": ["The mean ε₁ first rises through zero at 1.06 eV, but with an ε₂ of 5.3 that is too damped to count as a plasmon. The lowest zero that is sharp, or has little loss, is the plasmon at 20.01 eV.", "Up to 8 eV, the mean ε₂ of the transitions between bands has local peaks of 9.2 at 1.7 eV, 9.0 at 2.8 eV and 7.5 at 4.1 eV. It is already over 1 at 0.3 eV, the lowest energy that is looked at, so no onset is given. A clear window, in which it stays under 1 just above the plasmon, is looked for only where the plasmon lies under 5 eV.", "Between 0.5 and 5 eV, a small sphere of it in water absorbs with its most prominent peak at 1.00 eV, where its cross-section for each volume is 16 μm² per μm³ and ε is −1.5 + 5.9i. By 5 eV that cross-section has risen further, to 63. The sphere's plasmon needs ε₁ near −3.5 and a small ε₂.", "The remaining notes are on the crystal's structure and ground state.", "Another structure of this formula, one from the Materials Project in space group R-3m, lies 24 meV per atom below the crystal.", "The Mn ions lie on a symmetry axis and, by a rough count from the net moment, may have their d level partly filled, and no run started from a Jahn–Teller distortion that alternates from ion to ion. So r²SCAN could have missed a gap that needs such a distortion, or an order of the orbitals or charges."]}, "run_times": {"this_property": ["r²SCAN single point with independent-particle optics (13 atoms, 7×7×7 k-mesh, 161 bands, k·p interpolation between the k-points, spin-polarised): 2.2 min on 4 vCPUs (Intel Xeon)."]}}